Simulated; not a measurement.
{"material": "amorphous Hf₀.₉Ca₀.₁O₁.₁₆N₀.₅ on 4H-SiC", "family": "amorphous insulators on GaN and silicon carbide", "design": {"channel": "4H-SiC", "host": "Hf", "guest": "Ca", "share": 0.1, "nitrogen": 0.3}, "what": "one periodic stack of amorphous Hf₀.₉Ca₀.₁O₁.₁₆N₀.₅ and 4H-SiC(0001), with two interfaces", "formula": "Ca4Hf34C120H24N22O51Si120", "method": "Quenched from the melt with the learned potential PET-MAD, and partly relaxed in r²SCAN with the channel's inner planes held. The barriers use this stack's line-up, HSE06 edges for the channel, and dielectric-dependent PBE0 edges for the vibrating glass. The channel is two mirrored halves, whose backs are capped with hydrogen and face each other across a gap.", "check_against_measurements": {"summary": "Barriers for holes were compared with 18 photoemission values from three groups, mostly of simple oxides on GaN. A change of insulator within one group's values was 0.63 eV off, against 1.03 eV for predicting no change, but among the metal oxides alone it was hardly better than predicting no change. Barriers for electrons failed the same check (1.6 eV off, no better than no change), and oxynitrides, the interface's own dipole and the other properties are unchecked.", "properties": {"barrier for holes": {"bar": "missed, with an error in a change of 0.63 eV, where 0.5 was allowed and predicting no change gives 1.03", "least_change_taken_as_resolved": "0.65 eV"}}, "failed": {"barrier for electrons": "an error in a change of 1.63 eV, against a bar of 0.50 and 1.60 for predicting no change"}}, "known_limit": "Against 12 measured cases on GaN and SiC, ten of this method's conduction edges were within about 0.8 eV, as often high as low. MgO's was about 3 eV too low, and that of an oxide of Al and Ti 1.5 eV too high. So a change in the barrier for electrons between insulators was no better than predicting none.", "caveats": ["By our own rule, a cell is partly crystallised if its cations' strongest Bragg peak is over half a perfect crystal's. Glassy ones have 0.15 to 0.4 of it, and some lie between.", "The hybrid's gaps of these glasses can miss those of real films by about 2 eV either way. Silica's is 9.9 eV against a measured 8.9 (Afanas'ev and Stesmans, 2000), and MgO's barriers on GaN are 2.3 eV for holes and 0.1 for electrons, against a measured 1.2 and 2.8 (Supardan and colleagues, 2019)."], "against_photoemission": "This very pair wasn't compared. In the check's HfO₂ on 4H-SiC, the insulator's conduction edge over the channel's valence edge is 0.23 eV above one group's measured value, and the barrier for holes is 0.57 eV above one group's measured value. Nitrogen moves the valence edge, and this design may miss by another amount.", "quench_ps": 13.8, "partly_crystallised": false, "strongest_bragg_peak_of_the_cations": 0.351, "barriers_ev": {"electrons": -0.083, "holes": 1.184}, "r2scan_gap_at_one_k_point_ev": 2.479, "largest_force_left_ev_angstrom": 0.054, "structure_from_learned_potential": {"lattice_angstrom": [[9.228, 5.328, 0.0], [-9.228, 5.328, 0.0], [0.0, 0.0, 44.084]], "sites_fractional": [["Si", 0.0018, 0.5036, 0.6212], ["Si", 0.1651, 0.834, 0.6217], ["Si", 0.997, 0.9987, 0.6193], ["Si", 0.1656, 0.335, 0.6221], ["Si", 0.3339, 0.6718, 0.6238], ["Si", 0.3283, 0.1633, 0.6239], ["Si", 0.4979, 0.5006, 0.6235], ["Si", 0.6673, 0.8375, 0.6232], ["Si", 0.5005, 0.0008, 0.6227], ["Si", 0.6625, 0.3315, 0.6203], ["Si", 0.8329, 0.6632, 0.6208], ["Si", 0.8334, 0.1704, 0.6215], ["C", 0.1682, 0.6689, 0.6077], ["C", 0.3328, 0.001, 0.6083], ["C", 0.1655, 0.1671, 0.6078], ["C", 0.3329, 0.5037, 0.6088], ["C", 0.5002, 0.834, 0.6083], ["C", 0.4942, 0.3322, 0.6081], ["C", 0.6662, 0.6679, 0.6087], ["C", 0.8316, 0.0017, 0.6072], ["C", 0.6657, 0.1661, 0.607], ["C", 0.8331, 0.4986, 0.6067], ["C", 0.998, 0.8319, 0.6069], ["C", 0.0004, 0.3363, 0.6077], ["Si", 0.1675, 0.6671, 0.5647], ["Si", 0.3335, 0.0007, 0.5651], ["Si", 0.1672, 0.1671, 0.5647], ["Si", 0.3335, 0.5011, 0.5653], ["Si", 0.4999, 0.8331, 0.5651], ["Si", 0.4981, 0.3328, 0.565], ["Si", 0.6662, 0.6668, 0.5651], ["Si", 0.8323, 1.0, 0.5644], ["Si", 0.6663, 0.1661, 0.5645], ["Si", 0.8334, 0.4998, 0.5642], ["Si", 0.9996, 0.8328, 0.5642], ["Si", 0.0001, 0.3339, 0.5646], ["C", 0.1667, 0.5, 0.5504], ["C", 0.3333, 0.8333, 0.5504], ["C", 0.1667, 1.0, 0.5504], ["C", 0.3333, 0.3333, 0.5504], ["C", 0.5, 0.6667, 0.5504], ["C", 0.5, 0.1667, 0.5504], ["C", 0.6667, 0.5, 0.5504], ["C", 0.8333, 0.8333, 0.5504], ["C", 0.6667, 1.0, 0.5504], ["C", 0.8333, 0.3333, 0.5504], ["C", 0.0, 0.6667, 0.5504], ["C", 0.0, 0.1667, 0.5504], ["Si", 0.1667, 0.5, 0.5074], ["Si", 0.3333, 0.8333, 0.5074], ["Si", 0.1667, 1.0, 0.5074], ["Si", 0.3333, 0.3333, 0.5074], ["Si", 0.5, 0.6667, 0.5074], ["Si", 0.5, 0.1667, 0.5074], ["Si", 0.6667, 0.5, 0.5074], ["Si", 0.8333, 0.8333, 0.5074], ["Si", 0.6667, 1.0, 0.5074], ["Si", 0.8333, 0.3333, 0.5074], ["Si", 0.0, 0.6667, 0.5074], ["Si", 0.0, 0.1667, 0.5074], ["C", 0.1667, 0.6667, 0.4931], ["C", 0.3333, 0.0, 0.4931], ["C", 0.1667, 0.1667, 0.4931], ["C", 0.3333, 0.5, 0.4931], ["C", 0.5, 0.8333, 0.4931], ["C", 0.5, 0.3333, 0.4931], ["C", 0.6667, 0.6667, 0.4931], ["C", 0.8333, 0.0, 0.4931], ["C", 0.6667, 0.1667, 0.4931], ["C", 0.8333, 0.5, 0.4931], ["C", 0.0, 0.8333, 0.4931], ["C", 0.0, 0.3333, 0.4931], ["Si", 0.1667, 0.6667, 0.4503], ["Si", 0.3333, 0.0, 0.4503], ["Si", 0.1667, 0.1667, 0.4503], ["Si", 0.3333, 0.5, 0.4503], ["Si", 0.5, 0.8333, 0.4503], ["Si", 0.5, 0.3333, 0.4503], ["Si", 0.6667, 0.6667, 0.4503], ["Si", 0.8333, 0.0, 0.4503], ["Si", 0.6667, 0.1667, 0.4503], ["Si", 0.8333, 0.5, 0.4503], ["Si", 0.0, 0.8333, 0.4503], ["Si", 0.0, 0.3333, 0.4503], ["C", 1.0, 0.5, 0.4361], ["C", 0.1667, 0.8333, 0.4361], ["C", 0.0, 0.0, 0.4361], ["C", 0.1667, 0.3333, 0.4361], ["C", 0.3333, 0.6667, 0.4361], ["C", 0.3333, 0.1667, 0.4361], ["C", 0.5, 0.5, 0.4361], ["C", 0.6667, 0.8333, 0.4361], ["C", 0.5, 1.0, 0.4361], ["C", 0.6667, 0.3333, 0.4361], ["C", 0.8333, 0.6667, 0.4361], ["C", 0.8333, 0.1667, 0.4361], ["Si", 1.0, 0.5, 0.3932], ["Si", 0.1667, 0.8333, 0.3932], ["Si", 0.0, 0.0, 0.3932], ["Si", 0.1667, 0.3333, 0.3932], ["Si", 0.3333, 0.6667, 0.3932], ["Si", 0.3333, 0.1667, 0.3932], ["Si", 0.5, 0.5, 0.3932], ["Si", 0.6667, 0.8333, 0.3932], ["Si", 0.5, 1.0, 0.3932], ["Si", 0.6667, 0.3333, 0.3932], ["Si", 0.8333, 0.6667, 0.3932], ["Si", 0.8333, 0.1667, 0.3932], ["C", 0.1667, 0.6667, 0.3789], ["C", 0.3333, 0.0, 0.3789], ["C", 0.1667, 0.1667, 0.3789], ["C", 0.3333, 0.5, 0.3789], ["C", 0.5, 0.8333, 0.3789], ["C", 0.5, 0.3333, 0.3789], ["C", 0.6667, 0.6667, 0.3789], ["C", 0.8333, 0.0, 0.3789], ["C", 0.6667, 0.1667, 0.3789], ["C", 0.8333, 0.5, 0.3789], ["C", 0.0, 0.8333, 0.3789], ["C", 0.0, 0.3333, 0.3789], ["H", 0.1667, 0.6667, 0.3546], ["H", 0.3333, 0.0, 0.3546], ["H", 0.1667, 0.1667, 0.3546], ["H", 0.3333, 0.5, 0.3546], ["H", 0.5, 0.8333, 0.3546], ["H", 0.5, 0.3333, 0.3546], ["H", 0.6667, 0.6667, 0.3546], ["H", 0.8333, 0.0, 0.3546], ["H", 0.6667, 0.1667, 0.3546], ["H", 0.8333, 0.5, 0.3546], ["H", 0.0, 0.8333, 0.3546], ["H", 0.0, 0.3333, 0.3546], ["Si", 0.0003, 0.5047, 0.001], ["Si", 0.1706, 0.8389, 0.0027], ["Si", 0.002, 0.0049, 0.0007], ["Si", 0.1651, 0.3403, 0.9997], ["Si", 0.3346, 0.6702, 0.9993], ["Si", 0.3324, 0.1763, 0.9995], ["Si", 0.5078, 0.5094, 0.9996], ["Si", 0.67, 0.8358, 0.9983], ["Si", 0.4995, 0.0077, 0.9992], ["Si", 0.6678, 0.3384, 0.9999], ["Si", 0.8364, 0.6714, 1.0], ["Si", 0.8339, 0.172, 0.9998], ["C", 0.1686, 0.6695, 0.0147], ["C", 0.3354, 0.008, 0.0146], ["C", 0.1658, 0.1735, 0.0143], ["C", 0.336, 0.5042, 0.0134], ["C", 0.5021, 0.8387, 0.0127], ["C", 0.5021, 0.3396, 0.0139], ["C", 0.6711, 0.6734, 0.0145], ["C", 0.8331, 0.0039, 0.0137], ["C", 0.6672, 0.1705, 0.0138], ["C", 0.8342, 0.5038, 0.0145], ["C", 0.0025, 0.8379, 0.0148], ["C", 0.9989, 0.3375, 0.0144], ["Si", 0.1672, 0.6668, 0.0574], ["Si", 0.3342, 0.0018, 0.0573], ["Si", 0.1666, 0.1681, 0.057], ["Si", 0.334, 0.5006, 0.0567], ["Si", 0.5007, 0.8343, 0.0564], ["Si", 0.5004, 0.3345, 0.0568], ["Si", 0.6674, 0.668, 0.0571], ["Si", 0.8328, 0.0004, 0.0568], ["Si", 0.6666, 0.167, 0.0569], ["Si", 0.8332, 0.5004, 0.0572], ["Si", 0.0001, 0.8341, 0.0574], ["Si", 0.9996, 0.3336, 0.0572], ["C", 0.1667, 0.5, 0.0713], ["C", 0.3333, 0.8333, 0.0713], ["C", 0.1667, 1.0, 0.0713], ["C", 0.3333, 0.3333, 0.0713], ["C", 0.5, 0.6667, 0.0713], ["C", 0.5, 0.1667, 0.0713], ["C", 0.6667, 0.5, 0.0713], ["C", 0.8333, 0.8333, 0.0713], ["C", 0.6667, 1.0, 0.0713], ["C", 0.8333, 0.3333, 0.0713], ["C", 0.0, 0.6667, 0.0713], ["C", 0.0, 0.1667, 0.0713], ["Si", 0.1667, 0.5, 0.1142], ["Si", 0.3333, 0.8333, 0.1142], ["Si", 0.1667, 1.0, 0.1142], ["Si", 0.3333, 0.3333, 0.1142], ["Si", 0.5, 0.6667, 0.1142], ["Si", 0.5, 0.1667, 0.1142], ["Si", 0.6667, 0.5, 0.1142], ["Si", 0.8333, 0.8333, 0.1142], ["Si", 0.6667, 1.0, 0.1142], ["Si", 0.8333, 0.3333, 0.1142], ["Si", 0.0, 0.6667, 0.1142], ["Si", 0.0, 0.1667, 0.1142], ["C", 0.1667, 0.6667, 0.1285], ["C", 0.3333, 0.0, 0.1285], ["C", 0.1667, 0.1667, 0.1285], ["C", 0.3333, 0.5, 0.1285], ["C", 0.5, 0.8333, 0.1285], ["C", 0.5, 0.3333, 0.1285], ["C", 0.6667, 0.6667, 0.1285], ["C", 0.8333, 0.0, 0.1285], ["C", 0.6667, 0.1667, 0.1285], ["C", 0.8333, 0.5, 0.1285], ["C", 0.0, 0.8333, 0.1285], ["C", 0.0, 0.3333, 0.1285], ["Si", 0.1667, 0.6667, 0.1714], ["Si", 0.3333, 0.0, 0.1714], ["Si", 0.1667, 0.1667, 0.1714], ["Si", 0.3333, 0.5, 0.1714], ["Si", 0.5, 0.8333, 0.1714], ["Si", 0.5, 0.3333, 0.1714], ["Si", 0.6667, 0.6667, 0.1714], ["Si", 0.8333, 0.0, 0.1714], ["Si", 0.6667, 0.1667, 0.1714], ["Si", 0.8333, 0.5, 0.1714], ["Si", 0.0, 0.8333, 0.1714], ["Si", 0.0, 0.3333, 0.1714], ["C", 1.0, 0.5, 0.1855], ["C", 0.1667, 0.8333, 0.1855], ["C", 0.0, 0.0, 0.1855], ["C", 0.1667, 0.3333, 0.1855], ["C", 0.3333, 0.6667, 0.1855], ["C", 0.3333, 0.1667, 0.1855], ["C", 0.5, 0.5, 0.1855], ["C", 0.6667, 0.8333, 0.1855], ["C", 0.5, 1.0, 0.1855], ["C", 0.6667, 0.3333, 0.1855], ["C", 0.8333, 0.6667, 0.1855], ["C", 0.8333, 0.1667, 0.1855], ["Si", 1.0, 0.5, 0.2285], ["Si", 0.1667, 0.8333, 0.2285], ["Si", 0.0, 0.0, 0.2285], ["Si", 0.1667, 0.3333, 0.2285], ["Si", 0.3333, 0.6667, 0.2285], ["Si", 0.3333, 0.1667, 0.2285], ["Si", 0.5, 0.5, 0.2285], ["Si", 0.6667, 0.8333, 0.2285], ["Si", 0.5, 1.0, 0.2285], ["Si", 0.6667, 0.3333, 0.2285], ["Si", 0.8333, 0.6667, 0.2285], ["Si", 0.8333, 0.1667, 0.2285], ["C", 0.1667, 0.6667, 0.2428], ["C", 0.3333, 0.0, 0.2428], ["C", 0.1667, 0.1667, 0.2428], ["C", 0.3333, 0.5, 0.2428], ["C", 0.5, 0.8333, 0.2428], ["C", 0.5, 0.3333, 0.2428], ["C", 0.6667, 0.6667, 0.2428], ["C", 0.8333, 0.0, 0.2428], ["C", 0.6667, 0.1667, 0.2428], ["C", 0.8333, 0.5, 0.2428], ["C", 0.0, 0.8333, 0.2428], ["C", 0.0, 0.3333, 0.2428], ["H", 0.1667, 0.6667, 0.267], ["H", 0.3333, 0.0, 0.267], ["H", 0.1667, 0.1667, 0.267], ["H", 0.3333, 0.5, 0.267], ["H", 0.5, 0.8333, 0.267], ["H", 0.5, 0.3333, 0.267], ["H", 0.6667, 0.6667, 0.267], ["H", 0.8333, 0.0, 0.267], ["H", 0.6667, 0.1667, 0.267], ["H", 0.8333, 0.5, 0.267], ["H", 0.0, 0.8333, 0.267], ["H", 0.0, 0.3333, 0.267], ["Hf", 0.9999, 0.4398, 0.7934], ["O", 0.8291, 0.6451, 0.6585], ["O", 0.7118, 0.2864, 0.7144], ["O", 0.9903, 0.991, 0.6571], ["O", 0.1162, 0.8952, 0.9139], ["Hf", 0.6753, 0.1373, 0.7451], ["Hf", 0.9769, 0.8457, 0.8786], ["N", 0.843, 0.6685, 0.9614], ["O", 0.6931, 0.0371, 0.9133], ["O", 0.8639, 0.123, 0.8592], ["O", 0.1003, 0.5936, 0.908], ["O", 0.3132, 0.3409, 0.8495], ["Hf", 0.3111, 0.0266, 0.938], ["O", 0.0135, 0.1906, 0.9118], ["O", 0.5513, 0.7671, 0.7716], ["O", 0.6502, 0.4176, 0.7855], ["Hf", 0.9381, 0.6799, 0.7427], ["O", 0.063, 0.1399, 0.7128], ["O", 0.4394, 0.4902, 0.7835], ["O", 0.9961, 0.5486, 0.7167], ["O", 0.755, 0.5638, 0.7143], ["O", 0.0079, 0.5176, 0.6593], ["Hf", 0.0166, 0.6888, 0.9366], ["Hf", 0.0885, 0.2313, 0.7542], ["N", 0.1197, 0.5328, 0.8337], ["Hf", 0.5122, 0.1711, 0.6861], ["O", 0.481, 0.0179, 0.7211], ["O", 0.1958, 0.4325, 0.8936], ["O", 0.1555, 0.3582, 0.9627], ["O", 0.5602, 0.6855, 0.719], ["O", 0.3276, 0.7243, 0.7208], ["Hf", 0.8603, 0.0143, 0.9348], ["Hf", 0.6757, 0.9234, 0.8727], ["Hf", 0.8214, 0.4578, 0.6861], ["O", 0.6657, 0.0427, 0.7863], ["Hf", 0.2919, 0.4743, 0.817], ["O", 0.859, 0.8524, 0.7102], ["Hf", 0.4688, 0.3352, 0.76], ["N", 0.8003, 0.8562, 0.8987], ["O", 0.9167, 0.2706, 0.76], ["Ca", 0.8851, 0.4894, 0.8676], ["N", 0.5024, 0.0008, 0.6615], ["Ca", 0.3018, 0.9507, 0.758], ["N", 0.7134, 0.0001, 0.7196], ["N", 0.3208, 0.1822, 0.9612], ["Ca", 0.3411, 0.3784, 0.934], ["N", 0.6733, 0.8314, 0.9579], ["O", 0.194, 0.4765, 0.7745], ["Hf", 0.615, 0.256, 0.8144], ["Ca", 0.7212, 0.6224, 0.8128], ["Hf", 0.4073, 0.9955, 0.8672], ["N", 0.6583, 0.3254, 0.6584], ["Hf", 0.4975, 0.8407, 0.9389], ["O", 0.3241, 0.8216, 0.7961], ["Hf", 0.1243, 0.967, 0.687], ["O", 0.9333, 0.7183, 0.8424], ["N", 0.4911, 0.0135, 0.959], ["O", 0.0068, 0.5137, 0.9631], ["N", 0.4536, 0.819, 0.8937], ["Hf", 0.5107, 0.8421, 0.8098], ["O", 0.8073, 0.7282, 0.7678], ["Hf", 0.6789, 0.6674, 0.6846], ["Hf", 0.8522, 0.1043, 0.8116], ["Hf", 0.2613, 0.6487, 0.8723], ["O", 0.3385, 0.6765, 0.9619], ["Hf", 0.2128, 0.1245, 0.8187], ["O", 0.8453, 0.1728, 0.6586], ["O", 0.2574, 0.1998, 0.7734], ["N", 0.152, 0.8322, 0.6605], ["O", 0.5264, 0.5277, 0.9627], ["N", 0.3148, 0.1534, 0.6652], ["Hf", 0.3822, 0.6035, 0.7474], ["O", 0.5047, 0.1645, 0.7714], ["N", 0.423, 0.6659, 0.8385], ["O", 0.728, 0.8892, 0.828], ["O", 0.1776, 0.8385, 0.9651], ["N", 0.4703, 0.1534, 0.9029], ["O", 0.0969, 0.0576, 0.861], ["O", 0.8369, 0.1783, 0.9615], ["Hf", 0.6963, 0.6547, 0.9303], ["N", 0.217, 0.8148, 0.8614], ["Hf", 0.04, 0.3923, 0.9284], ["O", 0.995, 0.0046, 0.9639], ["Hf", 0.1233, 0.7518, 0.818], ["O", 0.3322, 0.6895, 0.662], ["N", 0.9919, 0.6149, 0.7826], ["Hf", 0.6607, 0.202, 0.9303], ["O", 0.846, 0.3409, 0.9093], ["O", 0.2872, 0.4038, 0.728], ["N", 0.404, 0.1477, 0.8372], ["O", 0.1399, 0.9341, 0.8009], ["N", 0.4958, 0.5031, 0.6631], ["Hf", 0.081, 0.2402, 0.8668], ["Hf", 0.8624, 0.0366, 0.6863], ["O", 0.6704, 0.3322, 0.963], ["Hf", 0.1623, 0.6899, 0.6903], ["N", 0.1229, 0.84, 0.7218], ["Hf", 0.7538, 0.8625, 0.7494], ["O", 0.8211, 0.2883, 0.8175], ["O", 0.1703, 0.3332, 0.6591], ["N", 0.6593, 0.4106, 0.8471], ["O", 0.5448, 0.4861, 0.9038], ["N", 0.676, 0.8481, 0.6634], ["O", 0.5732, 0.012, 0.8432], ["Hf", 0.4857, 0.3298, 0.8713], ["O", 0.9216, 0.0331, 0.7722], ["Hf", 0.5141, 0.867, 0.692], ["Hf", 0.3253, 0.3433, 0.6856], ["O", 0.4478, 0.2864, 0.7163], ["O", 0.868, 0.6474, 0.9028], ["N", 0.0828, 0.2436, 0.8159]]}, "structure_after_r2scan": {"lattice_angstrom": [[9.228, 5.328, 0.0], [-9.228, 5.328, 0.0], [0.0, 0.0, 44.084]], "sites_fractional": [["Si", 0.0013, 0.5007, 0.6209], ["Si", 0.1645, 0.8312, 0.6216], ["Si", 0.9969, 0.9962, 0.6192], ["Si", 0.1652, 0.332, 0.6218], ["Si", 0.3329, 0.6688, 0.6233], ["Si", 0.3278, 0.16, 0.6237], ["Si", 0.4966, 0.4969, 0.6234], ["Si", 0.6669, 0.8344, 0.6233], ["Si", 0.5002, 0.9976, 0.6223], ["Si", 0.662, 0.3283, 0.6204], ["Si", 0.8324, 0.6602, 0.6206], ["Si", 0.8336, 0.1676, 0.6214], ["C", 0.1673, 0.6664, 0.6075], ["C", 0.3325, 0.9981, 0.6081], ["C", 0.165, 0.1644, 0.6076], ["C", 0.3321, 0.5009, 0.6086], ["C", 0.4999, 0.8312, 0.6081], ["C", 0.4941, 0.3297, 0.608], ["C", 0.6656, 0.6651, 0.6087], ["C", 0.8316, 0.9992, 0.6072], ["C", 0.6659, 0.1636, 0.6069], ["C", 0.8325, 0.4959, 0.6066], ["C", 0.9974, 0.8295, 0.6068], ["C", 0.0003, 0.3337, 0.6076], ["Si", 0.1673, 0.6667, 0.5646], ["Si", 0.3334, 0.0001, 0.565], ["Si", 0.1671, 0.1666, 0.5647], ["Si", 0.3334, 0.5006, 0.5652], ["Si", 0.5, 0.8327, 0.565], ["Si", 0.498, 0.3323, 0.565], ["Si", 0.666, 0.6664, 0.5651], ["Si", 0.8323, 0.9995, 0.5644], ["Si", 0.6664, 0.1657, 0.5645], ["Si", 0.8333, 0.4991, 0.5642], ["Si", 0.9995, 0.8323, 0.5642], ["Si", 0.0001, 0.3335, 0.5646], ["C", 0.1667, 0.5, 0.5504], ["C", 0.3333, 0.8333, 0.5504], ["C", 0.1667, 1.0, 0.5504], ["C", 0.3333, 0.3333, 0.5504], ["C", 0.5, 0.6667, 0.5504], ["C", 0.5, 0.1667, 0.5504], ["C", 0.6667, 0.5, 0.5504], ["C", 0.8333, 0.8333, 0.5504], ["C", 0.6667, 1.0, 0.5504], ["C", 0.8333, 0.3333, 0.5504], ["C", 0.0, 0.6667, 0.5504], ["C", 0.0, 0.1667, 0.5504], ["Si", 0.1667, 0.5, 0.5074], ["Si", 0.3333, 0.8333, 0.5074], ["Si", 0.1667, 1.0, 0.5074], ["Si", 0.3333, 0.3333, 0.5074], ["Si", 0.5, 0.6667, 0.5074], ["Si", 0.5, 0.1667, 0.5074], ["Si", 0.6667, 0.5, 0.5074], ["Si", 0.8333, 0.8333, 0.5074], ["Si", 0.6667, 1.0, 0.5074], ["Si", 0.8333, 0.3333, 0.5074], ["Si", 0.0, 0.6667, 0.5074], ["Si", 0.0, 0.1667, 0.5074], ["C", 0.1667, 0.6667, 0.4931], ["C", 0.3333, 0.0, 0.4931], ["C", 0.1667, 0.1667, 0.4931], ["C", 0.3333, 0.5, 0.4931], ["C", 0.5, 0.8333, 0.4931], ["C", 0.5, 0.3333, 0.4931], ["C", 0.6667, 0.6667, 0.4931], ["C", 0.8333, 0.0, 0.4931], ["C", 0.6667, 0.1667, 0.4931], ["C", 0.8333, 0.5, 0.4931], ["C", 0.0, 0.8333, 0.4931], ["C", 0.0, 0.3333, 0.4931], ["Si", 0.1667, 0.6667, 0.4503], ["Si", 0.3333, 0.0, 0.4503], ["Si", 0.1667, 0.1667, 0.4503], ["Si", 0.3333, 0.5, 0.4503], ["Si", 0.5, 0.8333, 0.4503], ["Si", 0.5, 0.3333, 0.4503], ["Si", 0.6667, 0.6667, 0.4503], ["Si", 0.8333, 0.0, 0.4503], ["Si", 0.6667, 0.1667, 0.4503], ["Si", 0.8333, 0.5, 0.4503], ["Si", 0.0, 0.8333, 0.4503], ["Si", 0.0, 0.3333, 0.4503], ["C", 1.0, 0.5, 0.4361], ["C", 0.1667, 0.8333, 0.4361], ["C", 0.0, 0.0, 0.4361], ["C", 0.1667, 0.3333, 0.4361], ["C", 0.3333, 0.6667, 0.4361], ["C", 0.3333, 0.1667, 0.4361], ["C", 0.5, 0.5, 0.4361], ["C", 0.6667, 0.8333, 0.4361], ["C", 0.5, 1.0, 0.4361], ["C", 0.6667, 0.3333, 0.4361], ["C", 0.8333, 0.6667, 0.4361], ["C", 0.8333, 0.1667, 0.4361], ["Si", 1.0, 0.5, 0.3932], ["Si", 0.1667, 0.8333, 0.3932], ["Si", 0.0, 0.0, 0.3932], ["Si", 0.1667, 0.3333, 0.3932], ["Si", 0.3333, 0.6667, 0.3932], ["Si", 0.3333, 0.1667, 0.3932], ["Si", 0.5, 0.5, 0.3932], ["Si", 0.6667, 0.8333, 0.3932], ["Si", 0.5, 1.0, 0.3932], ["Si", 0.6667, 0.3333, 0.3932], ["Si", 0.8333, 0.6667, 0.3932], ["Si", 0.8333, 0.1667, 0.3932], ["C", 0.1667, 0.6667, 0.3789], ["C", 0.3333, 0.0, 0.3789], ["C", 0.1667, 0.1667, 0.3789], ["C", 0.3333, 0.5, 0.3789], ["C", 0.5, 0.8333, 0.3789], ["C", 0.5, 0.3333, 0.3789], ["C", 0.6667, 0.6667, 0.3789], ["C", 0.8333, 0.0, 0.3789], ["C", 0.6667, 0.1667, 0.3789], ["C", 0.8333, 0.5, 0.3789], ["C", 0.0, 0.8333, 0.3789], ["C", 0.0, 0.3333, 0.3789], ["H", 0.1667, 0.6667, 0.3546], ["H", 0.3333, 0.0, 0.3546], ["H", 0.1667, 0.1667, 0.3546], ["H", 0.3333, 0.5, 0.3546], ["H", 0.5, 0.8333, 0.3546], ["H", 0.5, 0.3333, 0.3546], ["H", 0.6667, 0.6667, 0.3546], ["H", 0.8333, 0.0, 0.3546], ["H", 0.6667, 0.1667, 0.3546], ["H", 0.8333, 0.5, 0.3546], ["H", 0.0, 0.8333, 0.3546], ["H", 0.0, 0.3333, 0.3546], ["Si", 0.9996, 0.5006, 0.0008], ["Si", 0.1689, 0.8346, 0.0026], ["Si", 0.0021, 0.0017, 0.0006], ["Si", 0.1649, 0.3366, 0.9996], ["Si", 0.3335, 0.6665, 0.9993], ["Si", 0.3315, 0.1723, 0.9994], ["Si", 0.5068, 0.5053, 0.9995], ["Si", 0.6692, 0.831, 0.9982], ["Si", 0.4988, 0.0034, 0.9991], ["Si", 0.6674, 0.3347, 0.9996], ["Si", 0.8362, 0.6675, 0.9998], ["Si", 0.8337, 0.1684, 0.9996], ["C", 0.1677, 0.6661, 0.0146], ["C", 0.3344, 0.004, 0.0144], ["C", 0.1656, 0.1705, 0.0143], ["C", 0.3356, 0.5012, 0.0132], ["C", 0.5016, 0.8351, 0.0126], ["C", 0.5017, 0.3362, 0.0137], ["C", 0.6704, 0.6692, 0.0144], ["C", 0.8329, 0.0007, 0.0134], ["C", 0.6669, 0.1672, 0.0136], ["C", 0.8337, 0.5001, 0.0143], ["C", 0.0019, 0.8349, 0.0147], ["C", 0.9987, 0.3342, 0.0142], ["Si", 0.1669, 0.6661, 0.0573], ["Si", 0.3339, 0.0011, 0.0572], ["Si", 0.1665, 0.1676, 0.057], ["Si", 0.3338, 0.5, 0.0566], ["Si", 0.5006, 0.8337, 0.0564], ["Si", 0.5003, 0.3339, 0.0567], ["Si", 0.6674, 0.6672, 0.057], ["Si", 0.8326, 0.9998, 0.0567], ["Si", 0.6665, 0.1664, 0.0568], ["Si", 0.8331, 0.4998, 0.0571], ["Si", 0.9999, 0.8335, 0.0573], ["Si", 0.9994, 0.3331, 0.0571], ["C", 0.1667, 0.5, 0.0713], ["C", 0.3333, 0.8333, 0.0713], ["C", 0.1667, 1.0, 0.0713], ["C", 0.3333, 0.3333, 0.0713], ["C", 0.5, 0.6667, 0.0713], ["C", 0.5, 0.1667, 0.0713], ["C", 0.6667, 0.5, 0.0713], ["C", 0.8333, 0.8333, 0.0713], ["C", 0.6667, 1.0, 0.0713], ["C", 0.8333, 0.3333, 0.0713], ["C", 0.0, 0.6667, 0.0713], ["C", 0.0, 0.1667, 0.0713], ["Si", 0.1667, 0.5, 0.1142], ["Si", 0.3333, 0.8333, 0.1142], ["Si", 0.1667, 1.0, 0.1142], ["Si", 0.3333, 0.3333, 0.1142], ["Si", 0.5, 0.6667, 0.1142], ["Si", 0.5, 0.1667, 0.1142], ["Si", 0.6667, 0.5, 0.1142], ["Si", 0.8333, 0.8333, 0.1142], ["Si", 0.6667, 1.0, 0.1142], ["Si", 0.8333, 0.3333, 0.1142], ["Si", 0.0, 0.6667, 0.1142], ["Si", 0.0, 0.1667, 0.1142], ["C", 0.1667, 0.6667, 0.1285], ["C", 0.3333, 0.0, 0.1285], ["C", 0.1667, 0.1667, 0.1285], ["C", 0.3333, 0.5, 0.1285], ["C", 0.5, 0.8333, 0.1285], ["C", 0.5, 0.3333, 0.1285], ["C", 0.6667, 0.6667, 0.1285], ["C", 0.8333, 0.0, 0.1285], ["C", 0.6667, 0.1667, 0.1285], ["C", 0.8333, 0.5, 0.1285], ["C", 0.0, 0.8333, 0.1285], ["C", 0.0, 0.3333, 0.1285], ["Si", 0.1667, 0.6667, 0.1714], ["Si", 0.3333, 0.0, 0.1714], ["Si", 0.1667, 0.1667, 0.1714], ["Si", 0.3333, 0.5, 0.1714], ["Si", 0.5, 0.8333, 0.1714], ["Si", 0.5, 0.3333, 0.1714], ["Si", 0.6667, 0.6667, 0.1714], ["Si", 0.8333, 0.0, 0.1714], ["Si", 0.6667, 0.1667, 0.1714], ["Si", 0.8333, 0.5, 0.1714], ["Si", 0.0, 0.8333, 0.1714], ["Si", 0.0, 0.3333, 0.1714], ["C", 1.0, 0.5, 0.1855], ["C", 0.1667, 0.8333, 0.1855], ["C", 0.0, 0.0, 0.1855], ["C", 0.1667, 0.3333, 0.1855], ["C", 0.3333, 0.6667, 0.1855], ["C", 0.3333, 0.1667, 0.1855], ["C", 0.5, 0.5, 0.1855], ["C", 0.6667, 0.8333, 0.1855], ["C", 0.5, 1.0, 0.1855], ["C", 0.6667, 0.3333, 0.1855], ["C", 0.8333, 0.6667, 0.1855], ["C", 0.8333, 0.1667, 0.1855], ["Si", 1.0, 0.5, 0.2285], ["Si", 0.1667, 0.8333, 0.2285], ["Si", 0.0, 0.0, 0.2285], ["Si", 0.1667, 0.3333, 0.2285], ["Si", 0.3333, 0.6667, 0.2285], ["Si", 0.3333, 0.1667, 0.2285], ["Si", 0.5, 0.5, 0.2285], ["Si", 0.6667, 0.8333, 0.2285], ["Si", 0.5, 1.0, 0.2285], ["Si", 0.6667, 0.3333, 0.2285], ["Si", 0.8333, 0.6667, 0.2285], ["Si", 0.8333, 0.1667, 0.2285], ["C", 0.1667, 0.6667, 0.2428], ["C", 0.3333, 0.0, 0.2428], ["C", 0.1667, 0.1667, 0.2428], ["C", 0.3333, 0.5, 0.2428], ["C", 0.5, 0.8333, 0.2428], ["C", 0.5, 0.3333, 0.2428], ["C", 0.6667, 0.6667, 0.2428], ["C", 0.8333, 0.0, 0.2428], ["C", 0.6667, 0.1667, 0.2428], ["C", 0.8333, 0.5, 0.2428], ["C", 0.0, 0.8333, 0.2428], ["C", 0.0, 0.3333, 0.2428], ["H", 0.1667, 0.6667, 0.267], ["H", 0.3333, 0.0, 0.267], ["H", 0.1667, 0.1667, 0.267], ["H", 0.3333, 0.5, 0.267], ["H", 0.5, 0.8333, 0.267], ["H", 0.5, 0.3333, 0.267], ["H", 0.6667, 0.6667, 0.267], ["H", 0.8333, 0.0, 0.267], ["H", 0.6667, 0.1667, 0.267], ["H", 0.8333, 0.5, 0.267], ["H", 0.0, 0.8333, 0.267], ["H", 0.0, 0.3333, 0.267], ["Hf", 0.0003, 0.4296, 0.7935], ["O", 0.8269, 0.6389, 0.6581], ["O", 0.7116, 0.2789, 0.7142], ["O", 0.9903, 0.9862, 0.6569], ["O", 0.1207, 0.885, 0.9127], ["Hf", 0.6767, 0.1294, 0.7446], ["Hf", 0.9752, 0.8319, 0.8785], ["N", 0.845, 0.6645, 0.9612], ["O", 0.6893, 0.0252, 0.9132], ["O", 0.8611, 0.1108, 0.8592], ["O", 0.0977, 0.5819, 0.9075], ["O", 0.3126, 0.3269, 0.8488], ["Hf", 0.3102, 0.0194, 0.9384], ["O", 0.0115, 0.1793, 0.9117], ["O", 0.5549, 0.7663, 0.7714], ["O", 0.65, 0.4024, 0.7851], ["Hf", 0.9375, 0.6672, 0.7427], ["O", 0.0652, 0.1356, 0.7127], ["O", 0.445, 0.487, 0.7836], ["O", 0.9953, 0.5386, 0.7163], ["O", 0.754, 0.5562, 0.7139], ["O", 0.0069, 0.513, 0.6588], ["Hf", 0.0165, 0.6795, 0.9366], ["Hf", 0.0888, 0.2245, 0.7545], ["N", 0.121, 0.5238, 0.8333], ["Hf", 0.5114, 0.1644, 0.6859], ["O", 0.4828, 0.01, 0.7206], ["O", 0.1939, 0.4197, 0.8932], ["O", 0.1564, 0.3514, 0.9624], ["O", 0.5615, 0.6745, 0.7195], ["O", 0.3282, 0.7161, 0.7204], ["Hf", 0.8586, 0.0059, 0.9351], ["Hf", 0.6745, 0.9109, 0.8727], ["Hf", 0.8207, 0.4501, 0.6858], ["O", 0.6585, 0.0452, 0.7878], ["Hf", 0.2933, 0.463, 0.817], ["O", 0.862, 0.847, 0.7093], ["Hf", 0.4669, 0.3253, 0.76], ["N", 0.8002, 0.8465, 0.8988], ["O", 0.9148, 0.2606, 0.76], ["Ca", 0.8833, 0.4746, 0.8671], ["N", 0.5018, 0.9951, 0.6612], ["Ca", 0.3028, 0.934, 0.7572], ["N", 0.7143, 0.9917, 0.7196], ["N", 0.3211, 0.1756, 0.961], ["Ca", 0.3407, 0.3693, 0.9337], ["N", 0.6724, 0.8236, 0.9579], ["O", 0.1934, 0.4625, 0.7744], ["Hf", 0.6108, 0.2357, 0.8135], ["Ca", 0.7183, 0.6076, 0.8122], ["Hf", 0.4044, 0.9838, 0.8679], ["N", 0.6563, 0.3193, 0.6585], ["Hf", 0.4981, 0.834, 0.9389], ["O", 0.321, 0.8018, 0.7946], ["Hf", 0.1211, 0.9586, 0.6873], ["O", 0.9325, 0.7078, 0.8418], ["N", 0.4906, 0.0066, 0.9588], ["O", 0.0055, 0.5062, 0.9629], ["N", 0.4511, 0.8082, 0.8936], ["Hf", 0.5089, 0.833, 0.81], ["O", 0.8069, 0.7164, 0.7676], ["Hf", 0.6772, 0.6599, 0.6842], ["Hf", 0.8495, 0.0954, 0.8117], ["Hf", 0.2595, 0.6365, 0.8723], ["O", 0.338, 0.6721, 0.9618], ["Hf", 0.2116, 0.1104, 0.8187], ["O", 0.8456, 0.1686, 0.6586], ["O", 0.2558, 0.197, 0.7745], ["N", 0.1514, 0.8273, 0.6604], ["O", 0.5245, 0.5212, 0.9623], ["N", 0.3149, 0.1484, 0.6648], ["Hf", 0.3841, 0.5982, 0.7477], ["O", 0.4938, 0.1519, 0.7713], ["N", 0.4238, 0.6547, 0.8381], ["O", 0.7254, 0.8798, 0.8274], ["O", 0.1754, 0.832, 0.965], ["N", 0.4685, 0.1442, 0.9031], ["O", 0.0939, 0.0429, 0.8604], ["O", 0.8355, 0.1715, 0.9612], ["Hf", 0.6952, 0.6445, 0.9306], ["N", 0.217, 0.8019, 0.8605], ["Hf", 0.038, 0.3815, 0.9283], ["O", 0.996, 0.0003, 0.9638], ["Hf", 0.1229, 0.7404, 0.8176], ["O", 0.3316, 0.6865, 0.6614], ["N", 0.992, 0.6036, 0.7823], ["Hf", 0.6599, 0.1937, 0.9306], ["O", 0.8445, 0.3287, 0.909], ["O", 0.2901, 0.3989, 0.7282], ["N", 0.4025, 0.1335, 0.8373], ["O", 0.1449, 0.924, 0.7995], ["N", 0.493, 0.4961, 0.663], ["Hf", 0.0774, 0.2253, 0.8665], ["Hf", 0.8633, 0.0329, 0.6861], ["O", 0.6706, 0.327, 0.9625], ["Hf", 0.1611, 0.6823, 0.6899], ["N", 0.1214, 0.8281, 0.7213], ["Hf", 0.7552, 0.8508, 0.7487], ["O", 0.8231, 0.2817, 0.8182], ["O", 0.171, 0.3288, 0.6589], ["N", 0.6571, 0.3948, 0.8464], ["O", 0.5446, 0.4765, 0.9033], ["N", 0.6758, 0.8423, 0.6633], ["O", 0.5706, 0.0006, 0.8439], ["Hf", 0.4858, 0.3188, 0.8711], ["O", 0.9172, 0.0235, 0.7717], ["Hf", 0.5129, 0.8608, 0.6914], ["Hf", 0.3226, 0.3361, 0.6857], ["O", 0.4429, 0.274, 0.7165], ["O", 0.867, 0.6363, 0.9027], ["N", 0.0786, 0.231, 0.8161]]}, "definitions": "The barrier for holes is the channel's valence edge less the insulator's, and that for electrons is the insulator's conduction edge less the channel's. By our own rule, the glass's valence edge passes over one filled level for every 20 anions, which in oxides usually puts it 0.2 to 0.7 eV under the highest, and with nitrogen can put it further. Its conduction edge passes over up to as many empty levels that are spread over fewer than ten atoms.", "run_times": ["r²SCAN and HSE06 on the channel's crystal (8 atoms): 8 s on 16 vCPUs (Intel Xeon).", "melt, quench and vibrations of the glass with PET-MAD, 6 runs (106 atoms): 1,620 to 2,416 s each on 4 vCPUs (AMD EPYC).", "r²SCAN relaxation of the glass in the DFT code, 6 runs (106 atoms): 438 to 1,194 s each on 16 vCPUs (Intel Xeon).", "levels of the glass in the DFT code, once with HSE06 and twice with dielectric-dependent PBE0, 6 runs (106 atoms): 785 to 1,498 s each on 16 vCPUs (Intel Xeon).", "melt and quench of the insulator on the channel with PET-MAD, 10 runs (279 atoms): 1,269 to 1,679 s each on 16 vCPUs (AMD EPYC, Intel Xeon).", "r²SCAN relaxation of the stack in the DFT code, 10 runs (375 atoms): 412 to 892 s each on 16 vCPUs (Intel Xeon)."]}